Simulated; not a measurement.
{"formula": "MoO3", "space_group": "Pna2_1", "property": "point defect", "of": {"defect": "interstitial Li"}, "method": {"name": "r²SCAN supercell at one k-point, searched from several starting structures in PBEsol, corrected for its size, and set against HSE06's band edges", "program": "VASP 6.6.1, with our DFT code for the band edges and the permittivity, and pydefect 0.10.1 for the correction", "known_error": "This sort of defect wasn't checked systematically, but donors' levels deeper than 0.1 eV were 0.4 eV from measured ones on average, and anion vacancies' 0.6 eV; formation energies were 0.5 eV off for Schottky and Frenkel pairs, nearly all in halides, and a like calculation of neutral oxygen vacancies was 0.8 eV off."}, "notes": ["Charges from +1 to −1 were calculated, in a supercell of 64 atoms whose images lie 10.6 Å apart. There, at one mean-value k-point, away from Γ, VASP relaxed eight defect structures with PBEsol, and then, with r²SCAN, the best at each charge that the defect held. A relaxation stops, often at its first step in the second functional, once it is predicted to gain under 4 meV more in the first or 8 meV in the second, and that gain is counted. One that runs out of steps may have up to 50 meV left. The size correction (after Kumagai and Oba) uses a static permittivity of 10 to 125 by axis.", "Only its likeliest places were calculated, so a lower one may have been missed. Only the nearest neighbours are listed, so longer bonds may be left out. In such a compound of Mo, HSE06's gap may be too wide as well as too narrow, and the levels' depths err with it. The edges' error also passes into the formation energies of charged states, and of those with a shallow or localised carrier.", "The remaining notes are on the crystal's structure and ground state.", "The gap in r²SCAN is typically 20 to 30% too narrow, by our tests."], "structure": {"cell": {"a": 5.587, "b": 5.423, "c": 7.164}, "sites": [["Mo", "4a", 0.0834, 0.006, 0], ["O", "4a", 0.0083, 0.9309, 0.2479], ["O", "4a", 0.1987, 0.2867, 0.4594], ["O", "4a", 0.2512, 0.7711, 0.5362]], "relaxed_in": "r²SCAN", "starting_structure": "a calculated one from the Alexandria database"}, "values": {"host_band_gap_eV": 3.08, "stable_charges": [1, 0], "transition_levels": [{"charges": "+1/0", "above_valence_band_eV": 3.06, "below_conduction_band_eV": 0.02, "kind": "shallow donor"}], "formation_energy_with_fermi_level_at_valence_band_top_eV": {"+1": -2.06, "0": 1.0}, "formation_energy_with_fermi_level_in_mid_gap_eV": -0.52, "growth_for_these_energies": {"favours_the_defect": "most", "chemical_potentials_from_elements_at_0_K_eV": {"Li": -3.38}, "in_equilibrium_with": ["solid Mo₉O₂₆ from the Materials Project", "solid Li₂MoO₄ from the Materials Project"]}}, "ground_state": {"method": "r²SCAN", "program": "our DFT code", "energy_above_hull_meV_per_atom": 0, "magnetic_order": "none"}, "notes_on_the_results": {"notes": ["Aligned by the mean electrostatic potential, HSE06's valence-band top lies 0.65 eV below r²SCAN's, and its conduction-band bottom 0.24 eV above r²SCAN's, whose gap is 2.19 eV with the supercell's settings. Unless it is said below, a deep level stays put while those edges move, so its depth changes by that edge's shift.", "The level (+1/0) is shallow: no deeper state of its electron was found by a search that began in PBEsol, and a hydrogen-like model with a calculated band mass of 0.61 free-electron masses binds it by roughly 0.016 eV.", "At a charge of +1, it has 3 O at 1.88 to 2.19 Å.", "From its element at 0 K, whatever else that would form, it costs 3.38 eV less.", "O₂ is taken as no richer than at 1000 K and 1 bar, and all else is at 0 K. With the Fermi level less than 2.06 eV above the valence-band top its energy is below zero, so it would form until it had pushed the Fermi level back."]}, "run_times": {"this_property": ["Our DFT code, r²SCAN single point (16 atoms, 48 k-points): 8 s on 4 vCPUs (AMD EPYC).", "Our DFT code, HSE06 single point with band energies (16 atoms, 54 k-points, bands at 3 k-points): 83 s on 16 vCPUs (AMD EPYC).", "Our DFT code, r²SCAN single point with band energies (16 atoms, 96 k-points, bands at 4 k-points): 16 s on 4 vCPUs (AMD EPYC).", "Our DFT code, r²SCAN DFPT Γ-point phonons, permittivity and Born charges with their ground state (16 atoms, 72 k-points, further k-points of its own for the field's response): 51 s on 16 vCPUs (AMD EPYC).", "Our DFT code, r²SCAN DFPT Γ-point phonons with their ground state (16 atoms, 280 k-points): 91 s on 16 vCPUs (AMD EPYC).", "pydefect, finite-size charge corrections, 13 runs: 2 to 3 s each on 4 vCPUs (AMD EPYC), summing to 38 s.", "Its runs, timed or not, include those on the perfect crystal, and any on an element, but not those behind its hull of competing phases."]}}